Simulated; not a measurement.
{"formula": "C8H4F4N2O4", "space_group": "C2/c", "property": "relaxed structure and formation energy", "method": {"name": "r²SCAN+rVV10", "program": "dft", "known_error": "On molecular and organic crystals with hydrogen in our tests, none with a Hubbard U, it put 14 formation energies 0.1 eV per atom below their measured enthalpies, and made volumes 5% too small, on average. Its competing phases and elements may have used any of our builds. Put on one zero, their energies agreed within 0.13 meV per atom in nine of ten, but about one magnetic run in fifty ended in another state."}, "notes": ["The hull is built from a list of measured and predicted phases of these elements, in the same method. Most of those were relaxed by a learned potential and then loosely by DFT, which in a few left the potential's cell as it was.", "The cohesive energy is relative to free atoms, and not to free molecules.", "An organic compound can lie far above the hull and still keep, since its bonds change only over high barriers.", "The groups are judged by their atoms' distances, and leave out bonds to metals.", "A label such as C1 counts that element's sites, in the structure's order.", "The formation energy is relative to graphite, H₂ molecules, O₂ molecules, N₂ molecules and F₂ molecules.", "Our list of phases has no other structure of this formula, so none was compared.", "In a crystal of molecules, the gap in r²SCAN+rVV10 was typically 35 to 45% narrower than by G₀W₀ in our tests."], "structure": {"cell": {"a": 17.554, "b": 6.97, "c": 8.366, "beta": 118.35}, "sites": [["C", "8f", 0.0117, 0.1846, 0.4599], ["C", "8f", 0.0703, 0.1315, 0.0699], ["C", "8f", 0.0799, 0.0562, 0.5267], ["C", "8f", 0.1444, 0.267, 0.1426], ["H", "8f", 0.1348, 0.3905, 0.2112], ["H", "8f", 0.2054, 0.1977, 0.234], ["O", "8f", 0.1092, 0.3157, 0.8354], ["O", "8f", 0.2223, 0.4582, 0.0427], ["N", "8f", 0.1594, 0.3534, 0.9931], ["F", "8f", 0.027, 0.3638, 0.4265], ["F", "8f", 0.1565, 0.1164, 0.5491]], "relaxed_in": "r²SCAN+rVV10", "before_relaxation": {"source": "a measured one from the Crystallography Open Database", "space_group": "C2/c", "cell": {"a": 17.57, "b": 7.287, "c": 8.575, "beta": 118.62}, "sites": [["C", "8f", 0.01, 0.1759, 0.4615], ["C", "8f", 0.0705, 0.1232, 0.0646], ["C", "8f", 0.0785, 0.0559, 0.5233], ["C", "8f", 0.1457, 0.2526, 0.1371], ["H", "8f", 0.1377, 0.3438, 0.2104], ["H", "8f", 0.1984, 0.1851, 0.2119], ["O", "8f", 0.1088, 0.308, 0.8413], ["O", "8f", 0.2112, 0.4625, 0.0396], ["N", "8f", 0.1558, 0.3475, 0.9935], ["F", "8f", 0.0227, 0.3493, 0.4276], ["F", "8f", 0.1546, 0.116, 0.5432]]}}, "values": {"formation_energy_eV_per_atom": -0.469, "energy_above_hull_meV_per_atom": 535, "cohesive_energy_eV_per_atom": 4.81, "band_gap_eV": 2.78, "gap_is_direct": false, "least_direct_gap_eV": 2.81, "density_g_per_cm3": 1.98, "volume_Å3_per_atom": 10.24, "magnetic_order": "none", "covalent_groups_of_non_metals_per_formula_unit": {"C8H4F4N2O4": 1}, "dimensions_of_bonding": 0, "is_polar": false, "nearest_neighbours_Å": {"C–H": 1.09, "O–N": 1.22, "C–F": 1.33, "C–C": 1.38}, "neighbours": {"C1 and C3": "1 F at 1.33 Å and 2 C at 1.38 to 1.39 Å", "C2": "3 C (2 at 1.39 and 1 at 1.48 Å)", "C4": "2 H at 1.09 Å (109° apart), 1 C at 1.48 Å and 1 N at 1.52 Å (C–C–N 112°)", "H1 and H2": "1 C at 1.09 Å", "O1 and O2": "1 N at 1.22 Å", "N": "2 O at 1.22 Å (125° apart) and 1 C at 1.52 Å", "F1 and F2": "1 C at 1.33 Å"}, "lowest_mixture_of_other_formulas": [{"formula": "NH4(HF)3F", "space_group": "R3c", "share_of_atoms": 0.312, "formation_energy_eV_per_atom": -1.365, "structure_is_from": "the Materials Project"}, {"formula": "CO2", "space_group": "Pa-3", "share_of_atoms": 0.273, "formation_energy_eV_per_atom": -1.384, "structure_is_from": "the Materials Project"}, {"formula": "C", "share_of_atoms": 0.253}, {"formula": "CF4", "space_group": "C2/c", "share_of_atoms": 0.097, "formation_energy_eV_per_atom": -2.036, "structure_is_from": "the Materials Project"}, {"formula": "N2", "space_group": "P4_2/mnm", "share_of_atoms": 0.065, "formation_energy_eV_per_atom": -0.047, "structure_is_from": "the Materials Project"}], "energy_above_that_mixture_meV_per_atom": 535}, "measured": ["Measured at 299 K: a = 17.570 Å, b = 7.287 Å, c = 8.575 Å and β = 118.62° (Acta Crystallographica E, 2006; COD 2208970). The relaxed volume is 6.5% smaller. In the measured cell, the relaxed fractional coordinates put every atom but H within 0.19 Å of its measured place, and every H within 0.35 Å. A measured place of H is often rough, above all where it was found with X-rays, which hardly see H and put it too near the atom that it is bonded to.", "Measured: volume 10.95 Å³/atom (299 K, diffraction)."], "notes_on_the_results": {"notes": ["DFT reaches this structure both by itself and after a learned potential has taken the relaxation's first steps. No distortion of lower symmetry was looked for, except any that an order of spins or orbitals brings, so the crystal may be unstable against one.", "Its volume ends 7% smaller than in the measured structure from which it began. The calculation leaves out thermal and zero-point expansion.", "The strongest bonds, judged by their lengths, form separate C₈H₄O₄N₂F₄ groups, and the shortest contact between those is H–O at 2.37 Å. Between atoms other than H it is F–F at 2.64 Å.", "No moments survive from a start with parallel spins.", "The band gap is indirect, from the zone-boundary point k = (0.5, 0.5, 0) to the zone-boundary point k = (1, 0, 0). The least direct gap lies at the zone-boundary point k = (1, 0, 0). Here k is in the reciprocal axes of the conventional cell."]}, "run_times": {"relaxation_and_ground_state": ["The learned potential PET-MAD, first guess at the structure, which DFT may not use (44 atoms): 24 s on 4 vCPUs (Intel Xeon).", "r²SCAN+rVV10 single point, 2 runs (44 atoms, 24 k-points, spin-polarised): 10 to 11 s each on 16 vCPUs.", "r²SCAN+rVV10 relaxation, 4 runs (44 atoms): from 14 s (16 k-points, 8 steps) to 29 s (24 k-points, 14 steps) on 16 vCPUs (AMD EPYC), summing to 85 s.", "r²SCAN+rVV10 single point with band energies, 2 runs (44 atoms, 24 k-points): 14 s (bands at 28 k-points) and 19 s (bands at 65 k-points) on 16 vCPUs (AMD EPYC).", "Together these used 39 vCPU-minutes."]}}